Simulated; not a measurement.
{"formula": "Mg4PdZn", "space_group": "I422", "property": "relaxed structure and formation energy", "method": {"name": "r²SCAN", "program": "dft", "known_error": "On alloys and other crystals with few anions or none in our tests, it missed measured formation enthalpies by 0.05 eV per atom and volumes by 1.5% on average. Its competing phases and elements may have used one too. Put on one zero, their energies agreed within 0.13 meV per atom in nine of ten, but about one magnetic run in fifty ended in another state."}, "notes": ["A learned potential took the relaxation's first steps, and DFT finished it. No distortion of lower symmetry was looked for, except any that an order of spins or orbitals brings, so the crystal may be unstable against one.", "The hull is built from a list of measured and predicted phases of these elements, in the same method. Most of those were relaxed by a learned potential and then loosely by DFT, which in a few left the potential's cell as it was.", "In our tests the cohesive energies of 22 transition metals missed by 0.4 eV per atom on average, and a compound carries its elements' errors in proportion.", "The states at the Fermi level are averaged over about 0.1 eV.", "The formation energy is relative to hcp Mg, fcc Pd (ferromagnetic in r²SCAN, unlike the real metal; the moments lower that metal by about 10 meV per Pd atom) and hcp Zn.", "Our list of phases has no other structure of this formula, so none was compared."], "structure": {"cell": {"a": 6.538, "c": 5.304}, "sites": [["Mg", "8j", 0.1668, 0.6668, 0.25], ["Pd", "2a", 0, 0, 0], ["Zn", "2b", 0, 0, 0.5]], "relaxed_in": "r²SCAN", "before_relaxation": {"source": "a calculated one from the Alexandria database", "space_group": "I422", "cell": {"a": 6.609, "c": 5.316}, "sites": [["Mg", "8j", 0.1662, 0.6662, 0.25], ["Pd", "2a", 0, 0, 0], ["Zn", "2b", 0, 0, 0.5]]}}, "values": {"formation_energy_eV_per_atom": -0.331, "energy_above_hull_meV_per_atom": 0, "cohesive_energy_eV_per_atom": 2.4, "band_gap_eV": 0.0, "states_at_fermi_level_per_eV_per_atom": 0.37, "unenhanced_sommerfeld_coefficient_mJ_per_K2_per_mol_of_atoms": 0.86, "density_g_per_cm3": 3.94, "volume_Å3_per_atom": 18.9, "magnetic_order": "none", "dimensions_of_bonding": 3, "is_polar": false, "nearest_neighbours_Å": {"Pd–Zn": 2.65, "Mg–Pd": 2.77}, "neighbours": {"Mg": "2 Pd at 2.77 Å, 2 Zn at 2.77 Å and 11 Mg at 3.07 to 3.45 Å", "Pd": "2 Zn at 2.65 Å and 8 Mg at 2.77 Å", "Zn": "2 Pd at 2.65 Å and 8 Mg at 2.77 Å"}, "lowest_mixture_of_other_formulas": [{"formula": "Mg26Pd7", "space_group": "Fm-3", "share_of_atoms": 0.524, "formation_energy_eV_per_atom": -0.366, "structure_is_by_analogy": true}, {"formula": "Mg8PdZn3", "space_group": "P2", "share_of_atoms": 0.286, "formation_energy_eV_per_atom": -0.208, "structure_is_by_analogy": true}, {"formula": "Mg2PdZn3", "space_group": "R-3m", "share_of_atoms": 0.191, "formation_energy_eV_per_atom": -0.409, "structure_is_from": "Alexandria"}], "energy_above_that_mixture_meV_per_atom": -2}, "notes_on_the_results": {"notes": ["The relaxed crystal is itself among the listed phases, one from Alexandria.", "No lower state came from starting with parallel spins."]}, "run_times": {"relaxation_and_ground_state": ["The learned potential PET-MAD, first guess at the structure, which DFT may not use (6 atoms): 14 s on 4 vCPUs (AMD EPYC).", "r²SCAN single point, 5 runs (6 atoms): from 7 s (7×7×7 k-mesh, light settings) to 15 s (768 k-points) on 4 vCPUs (AMD EPYC), summing to 59 s.", "r²SCAN relaxation (6 atoms, 7×7×7 k-mesh, 4 steps): 13 s on 4 vCPUs (AMD EPYC).", "r²SCAN relaxation (6 atoms, 768 k-points, 4 steps): 12 s on 16 vCPUs (AMD EPYC).", "r²SCAN single point with band energies (6 atoms, 360 k-points, bands at 216 k-points): 33 s on 4 vCPUs (AMD EPYC).", "Together these used 11 vCPU-minutes."]}}